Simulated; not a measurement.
{"formula": "BiTeCl", "space_group": "P6_3mc", "property": "effective masses", "method": {"name": "r²SCAN+rVV10 without spin–orbit coupling or phonons, as the bare bands' conductivity masses, averaged over each edge's carriers at 300 K", "program": "The DFT code and BoltzTraP2 26.3.1", "known_error": "In our tests on two lead chalcogenides, of whose gaps spin–orbit coupling takes much, masses without it were about four times the measured ones or more."}, "notes": ["A carrier's mass is the harmonic mean over directions.", "The distance to the next band is the least at one k-point, among the states within 0.1 eV of the edge.", "Coordinates of k are in the reciprocal axes of the conventional cell.", "The remaining notes are on the crystal's structure and ground state.", "Without spin–orbit coupling, the gap in r²SCAN+rVV10 of a compound of Pb, Bi or Po can be far wider than the real one, as it is in PbTe and Bi₂Te₃.", "With spin–orbit coupling a gap in r²SCAN+rVV10 is usually too narrow, so it needn't be nearer the real one than the gap without."], "caution": "Some of these results are doubtful; see the notes after them.", "values": {"electron_mass_mₑ": 0.23, "electron_masses_by_direction_mₑ": {"in the ab plane": 0.17, "along c": 0.89}, "electron_density_of_states_mass_mₑ": 0.28, "effective_density_of_conduction_states_at_300_K_per_cm3": 3.6e+18, "conduction_bottom_at": "Γ", "distance_to_the_next_conduction_band_eV": 0.2, "hole_mass_mₑ": 0.9, "hole_masses_by_direction_mₑ": {"in the ab plane": 1.2, "along c": 0.63}, "hole_density_of_states_mass_mₑ": 1.7, "effective_density_of_valence_states_at_300_K_per_cm3": 5.5e+19, "valence_top_at": "near k = (0.03, 0.02, 0)", "distance_to_the_next_valence_band_eV": 0.45}, "measured": ["Measured on BiTeCl (P63mc): electron mass 0.2 m_e (doped, in the basal plane, Shubnikov-de Haas oscillations).", "Measured on BiTeCl (P63mc): electron mass 0.191 m_e (doped, in the basal plane, Shubnikov-de Haas oscillations)."], "structure": {"cell": {"a": 4.257, "c": 12.628}, "sites": [["Bi", "2b", "1/3", "2/3", 0], ["Te", "2b", "1/3", "2/3", 0.3619], ["Cl", "2a", 0, 0, 0.1324]], "relaxed_in": "r²SCAN+rVV10", "starting_structure": "a calculated one from the Materials Project"}, "ground_state": {"method": "r²SCAN+rVV10", "program": "dft", "energy_above_hull_meV_per_atom": 0, "magnetic_order": "none"}, "notes_on_the_results": {"notes": ["Spin–orbit coupling, which is left out, takes much of HSE06's gap, so the real masses may be far from these, and even several times lighter."]}, "run_times": {"this_property": ["r²SCAN+rVV10 single point with band energies, 5 runs (6 atoms, 54 k-points): from 7 s (bands at 1 k-point) to 18 s (bands at 81 k-points) on 4 vCPUs (AMD EPYC), summing to 65 s.", "r²SCAN+rVV10 single point with band energies, 2 runs (6 atoms, 54 k-points, bands at 320 k-points): 10 s each on 16 vCPUs (AMD EPYC).", "BoltzTraP2, band interpolation and Boltzmann transport (6 atoms, 4 bands, 208 irreducible k-points): 16 s on 4 vCPUs (Intel Xeon).", "Together these used 11 vCPU-minutes."]}}